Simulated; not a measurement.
{"formula": "Li2CuI4", "space_group": "P-42m", "property": "relaxed structure and formation energy", "method": {"name": "r²SCAN+rVV10", "program": "dft", "known_error": "On layered crystals in our tests, it missed measured formation enthalpies by 0.08 eV per atom and volumes by 1.9% on average. Its competing phases and elements may have used any of our builds. Put on one zero, their energies agreed within 0.13 meV per atom in nine of ten, but about one magnetic run in fifty ended in another state."}, "notes": ["The values with spin–orbit coupling rest on a further run, with no atom moved and the spins started along c. All the others leave it out.", "The hull is built from a list of measured and predicted phases of these elements, in the same method. Most of those were relaxed by a learned potential and then loosely by DFT, which in a few left the potential's cell as it was.", "In our tests the cohesive energies of 22 transition metals missed by 0.4 eV per atom on average, and a compound carries its elements' errors in proportion.", "The formation energy is relative to bcc Li, fcc Cu and solid I₂.", "Our list of phases has no other structure of this formula, so none was compared.", "r²SCAN binds monovalent Cu in halides too weakly against divalent Cu and the metal, by 0.3 to 0.5 eV for each Cu atom in our tests against measurement. So it makes the real CuCl, CuBr and CuI unstable, and halides with less Cu too stable.", "Its gap is called direct or indirect in the zone of the magnetic cell, which is twice as large as the crystal's primitive cell and folds its bands.", "Its two gaps alone don't show whether spin–orbit coupling has inverted the bands.", "Without a U, the gap in r²SCAN+rVV10 of a compound with moments on an open d shell can be several times too narrow.", "With spin–orbit coupling a gap in r²SCAN+rVV10 is usually too narrow, unless the bands are inverted, so it needn't be nearer the real one than the gap without.", "r²SCAN+rVV10 can choose the wrong magnetic order, or give one to a crystal that really has none."], "caution": "Some of these results are doubtful; see the notes after them.", "structure": {"cell": {"a": 7.163, "c": 4.535}, "sites": [["Li", "2e", 0.5, 0, 0], ["Cu", "1a", 0, 0, 0], ["I", "4n", 0.2348, 0.2348, 0.2337]], "relaxed_in": "r²SCAN+rVV10", "before_relaxation": {"source": "a calculated one from the Alexandria database", "space_group": "P-42m", "cell": {"a": 6.348, "c": 6.816}, "sites": [["Li", "2e", 0.5, 0, 0], ["Cu", "1a", 0, 0, 0], ["I", "4n", 0.2297, 0.2297, 0.2355]]}}, "values": {"formation_energy_eV_per_atom": -0.767, "energy_above_hull_meV_per_atom": 85, "cohesive_energy_eV_per_atom": 2.65, "band_gap_eV": 0.43, "gap_is_direct": false, "least_direct_gap_eV": 0.55, "density_g_per_cm3": 4.17, "volume_Å3_per_atom": 33.25, "magnetic_order": "antiferromagnetic", "kind_of_order_is_decided_in_this_method": true, "net_moment_μB_per_formula_unit": 0.0, "formation_energy_with_spin_orbit_eV_per_atom": -0.758, "band_gap_with_spin_orbit_eV": 0.26, "dimensions_of_bonding": 2, "is_polar": false, "nearest_neighbours_Å": {"Cu–I": 2.6, "Li–I": 2.75}, "neighbours": {"Li": "4 I at 2.75 Å [LiI₄, with angles of 93, 105 and 135°]", "Cu": "4 I at 2.60 Å [CuI₄, with angles of 100 and 132°]", "I": "1 Cu at 2.60 Å and 2 Li at 2.75 Å"}, "shortest_distances_of_other_pairs_Å": {"Li–Cu": 3.58}, "lowest_mixture_of_other_formulas": [{"formula": "LiI", "space_group": "Fm-3m", "share_of_atoms": 0.571, "formation_energy_eV_per_atom": -1.365, "structure_is_from": "the Materials Project"}, {"formula": "Cu3I4", "space_group": "P-43m", "share_of_atoms": 0.333, "formation_energy_eV_per_atom": -0.217, "structure_is_from": "OQMD"}, {"formula": "I2", "share_of_atoms": 0.095}], "energy_above_that_mixture_meV_per_atom": 85}, "notes_on_the_results": {"notes": ["DFT reaches this structure both by itself and after a learned potential has taken the relaxation's first steps. No distortion of lower symmetry was looked for, except any that an order of spins or orbitals brings, so the crystal may be unstable against one.", "The crystal's relaxation moved far from the starting structure.", "Through its 4 I, Li shares edges with 2 Cu, and corners with 4 Li (Li–I–Li 134°). Through its 4 I, Cu shares edges with 4 Li.", "The strongest bonds, judged by their lengths, form layers, and the shortest contact between those is I–I at 4.14 Å."]}, "run_times": {"relaxation_and_ground_state": ["The learned potential PET-MAD, first guess at the structure, which DFT may not use (7 atoms): 13 s on 4 vCPUs (AMD EPYC).", "r²SCAN+rVV10 single point, 19 runs: from 6 s (7 atoms, 175 k-points, light settings) to 17 s (14 atoms, 64 k-points, spin-polarised, light settings) on 4 vCPUs (AMD EPYC), summing to 3.5 min.", "r²SCAN+rVV10 single point, 7 runs (spin-polarised, light settings): from 5 s (14 atoms, 4×4×4 k-mesh) to 14 s (28 atoms, 32 k-points) on 16 vCPUs (AMD EPYC), summing to 52 s.", "r²SCAN+rVV10 relaxation, 10 runs (spin-polarised): from 4 s (7 atoms, 72 k-points, 2 steps) to 49 s (7 atoms, 384 k-points, 15 steps) on 16 vCPUs (AMD EPYC), summing to 3.1 min.", "r²SCAN+rVV10 relaxation (14 atoms, 192 k-points, spin-polarised, 8 steps): 5.1 min on 16 vCPUs (AMD EPYC).", "r²SCAN+rVV10 single point (14 atoms, 192 k-points, spin-polarised): 60 s on 16 vCPUs (AMD EPYC).", "r²SCAN+rVV10 single point with band energies, 3 runs (14 atoms, spin-polarised): from 7 s (36 k-points, bands at 11 k-points) to 17 s (192 k-points, bands at 40 k-points) on 16 vCPUs (AMD EPYC), summing to 35 s.", "r²SCAN+rVV10+SOC single point with band energies, 2 runs (14 atoms, 36 k-points): 15 s (with a search for the band edges over many further k-points) and 19 s (bands at 11 k-points) on 16 vCPUs (AMD EPYC).", "Together these used 3.2 vCPU-hours."]}}